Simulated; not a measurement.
{"material": "amorphous Al₃₈La₃₄Hf₂₈ oxynitride with 9% N", "family": "amorphous high-κ oxides", "design": {"base": "La", "second": "Hf", "second_percent": 28, "third": "Al", "third_percent": 38, "fourth": null, "fourth_percent": 0, "nitrogen": 9}, "nominal_atomic_percent": {"Al": 14.79, "Hf": 10.9, "La": 13.23, "N": 5.5, "O": 55.58}, "method": "One cell of this glass, which learned potentials quenched from the melt and DFT then relaxed. One cell's values scatter about the glass's. Springs kept the hot anions from pairing. So fast a quench leaves more disorder than a real glass has, and the composition may really crystallise or unmix. VASP then calculated the cells in r²SCAN+rVV10 at one k-point, without spin. A cell counts as relaxed if no force is over 0.15 eV/Å. A learned potential proposes how the ions follow a strain or a field, and directions in which it slides are pinned. That can leave one cell's modulus a fifth too high. The moduli are Voigt's averages, an upper bound. Neighbours are counted within 1.32 times the cation's usual distance to its three nearest anions, and their means are over the cations. The mean bond length averages each kind of bond's median. The formation energy is from the elements' crystals and molecules, whose runs had their own cutoff and k-meshes, with no correction. The electrons' responses are plain r²SCAN's. The spectrum is of independent electrons on a finer mesh, with the empty bands raised by HSE06's shift. Tauc's line is fitted where α is 30,000 to 200,000 per cm, and no gap is given where it ends well below the cells' lowest transitions. The index is at 633 nm, from ε∞ in a finite field, with that spectrum's dispersion.", "check_against_measurements": {"summary": "Against measurements on dense films and bulk glasses of oxides and oxynitrides, this method's mean error, and its root-mean-square error in a change, were: density 1% low and 5% (45 cases); Young's modulus 18% low and 21% (29 cases); index 1% high and 3% (34 cases); dielectric constant κ 3% low and 37% (76 cases); Tauc gap 13% low and 23% (31 cases, and 1 with no value). Over amorphous materials of all sorts, they were 1% high and 2% for 50 bond lengths, and 1% high and 13% for 53 coordination numbers. No formation energy or thermal conductivity was compared.", "properties": {"density": {"bar": "met", "least_change_taken_as_resolved": "12%"}, "Young's modulus": {"bar": "missed, with an error in a change of 21% (23% among films), against a bar of 11% and 64% for predicting no change", "least_change_taken_as_resolved": "26%"}, "refractive index": {"bar": "missed, with an error in a change of 4.1% among films, against a bar of 3.5% and 19% for predicting no change", "least_change_taken_as_resolved": "7%"}, "dielectric constant κ": {"bar": "missed, with an error in a change of 37% (45% among films), against a bar of 15% and 90% for predicting no change", "least_change_taken_as_resolved": "57%"}, "Tauc gap": {"bar": "missed, with an error in a change of 23%, against a bar of 9% and 39% for predicting no change", "least_change_taken_as_resolved": "26%"}, "mean bond length": {"bar": "missed, with an error in a change of 2.7% among films, against a bar of 2% and 22% for predicting no change", "least_change_taken_as_resolved": "4%"}, "mean coordination number": {"bar": "missed, with an error in a change of 13% (15% among films), against a bar of 10% and 69% for predicting no change", "least_change_taken_as_resolved": "17%"}}}, "known_limit": "In the comparison with measurements, five of nine films with much La or Zr had a calculated κ of 1.6 to 1.8 times the measured one, though two of LaLuO₃ had a third too little. So a rise in κ that comes from adding either may not be real.", "atoms_in_the_cell": {"Al": 14, "Hf": 11, "La": 13, "N": 5, "O": 55}, "density_g_per_cm3": 6.317, "youngs_modulus_gpa": 109.375, "mean_coordination": 5.658, "mean_bond_length_angstrom": 2.194, "formation_energy_ev_per_atom": -3.383, "bulk_modulus_gpa": 101.908, "shear_modulus_gpa": 41.395, "failures": [], "structure_from_the_learned_potential": {"cubic_cell_side_angstrom": 11.042, "positions_angstrom": {"Al": [[1.523, 2.077, 4.99], [2.898, 4.611, 9.513], [10.891, 10.67, 5.851], [9.605, 7.817, 0.939], [8.768, 6.094, 6.902], [1.145, 7.723, 7.513], [1.921, 5.503, 4.975], [8.152, 3.11, 6.929], [6.803, 6.866, 0.929], [0.696, 6.3, 10.348], [8.294, 0.132, 7.108], [10.828, 3.826, 6.096], [9.162, 1.814, 4.627], [9.393, 4.82, 0.442]], "Hf": [[10.057, 8.948, 8.921], [5.234, 6.809, 3.803], [6.791, 4.664, 9.435], [4.26, 1.692, 10.448], [6.979, 8.244, 7.036], [3.192, 3.198, 7.049], [4.699, 4.282, 1.351], [2.102, 10.453, 0.183], [7.123, 9.968, 10.315], [3.408, 8.208, 5.827], [5.503, 5.473, 6.714]], "La": [[10.33, 10.845, 2.105], [2.294, 7.551, 2.053], [0.937, 3.401, 2.227], [5.277, 2.819, 4.205], [3.259, 10.841, 3.556], [8.249, 5.16, 3.793], [2.101, 10.671, 7.922], [7.644, 2.249, 1.233], [0.102, 2.418, 9.609], [4.353, 7.641, 9.537], [10.717, 7.84, 4.571], [5.372, 0.344, 7.313], [6.899, 9.922, 3.207]], "N": [[0.015, 9.245, 7.02], [1.606, 3.848, 5.763], [7.539, 4.753, 7.409], [2.808, 8.357, 7.802], [5.396, 7.528, 5.998]], "O": [[3.369, 3.637, 10.902], [1.452, 1.462, 3.33], [0.537, 10.009, 9.788], [10.746, 10.103, 4.246], [2.161, 8.576, 4.215], [3.314, 1.881, 5.332], [0.203, 7.25, 0.687], [1.394, 9.895, 1.915], [3.704, 1.589, 8.165], [2.422, 6.091, 10.305], [7.264, 10.066, 6.18], [3.829, 5.046, 8.034], [10.638, 2.773, 4.608], [1.053, 5.825, 3.448], [6.095, 6.487, 8.429], [6.315, 8.386, 0.189], [2.147, 1.058, 9.966], [9.907, 3.056, 7.406], [10.972, 4.733, 10.686], [8.61, 10.424, 8.665], [7.584, 10.903, 0.993], [1.046, 0.848, 6.222], [8.246, 7.196, 5.563], [1.339, 6.793, 6.073], [9.476, 8.517, 2.51], [5.063, 3.484, 6.408], [8.554, 6.396, 0.604], [9.066, 8.936, 10.737], [6.163, 5.224, 4.763], [3.09, 8.793, 0.036], [9.504, 4.11, 2.026], [10.867, 1.824, 0.765], [5.693, 0.351, 9.872], [6.535, 4.054, 2.426], [9.447, 0.632, 5.943], [8.353, 3.834, 10.461], [1.775, 3.602, 8.63], [0.209, 7.158, 8.9], [10.003, 5.357, 5.877], [5.613, 3.206, 9.433], [5.555, 0.536, 3.705], [8.708, 7.481, 8.065], [7.396, 1.589, 7.427], [4.278, 6.229, 2.109], [5.414, 2.387, 0.934], [3.741, 10.191, 5.984], [7.976, 2.995, 5.137], [6.047, 9.25, 8.533], [6.934, 7.022, 2.686], [8.62, 1.037, 3.191], [5.904, 5.623, 0.03], [3.588, 6.07, 4.941], [4.804, 8.77, 3.471], [3.492, 3.634, 2.758], [3.584, 0.477, 0.977]]}}, "structure_relaxed_by_dft": {"cubic_cell_side_angstrom": 11.024, "positions_angstrom": {"Al": [[1.362, 2.058, 4.884], [2.926, 4.401, 9.421], [10.758, 10.647, 5.892], [9.573, 7.625, 0.862], [8.73, 6.084, 6.882], [1.064, 7.712, 7.487], [1.821, 5.527, 4.879], [8.143, 3.073, 7.018], [6.056, 7.248, 1.316], [0.84, 6.248, 10.33], [8.133, 0.131, 7.255], [10.76, 3.841, 6.011], [9.044, 1.755, 4.669], [9.647, 4.682, 0.396]], "Hf": [[10.027, 8.91, 8.937], [5.32, 6.867, 4.044], [7.321, 5.229, 9.708], [4.286, 1.425, 10.853], [6.847, 8.179, 7.161], [3.134, 3.124, 6.915], [4.921, 4.465, 0.965], [2.097, 10.146, 0.174], [7.177, 9.987, 10.393], [3.285, 8.146, 5.802], [5.662, 5.229, 6.821]], "La": [[10.269, 10.902, 2.041], [2.346, 7.349, 2.184], [0.984, 3.452, 2.114], [4.964, 3.015, 3.782], [3.053, 10.729, 3.558], [8.209, 5.103, 3.704], [2.176, 10.689, 7.865], [7.558, 2.29, 0.874], [10.949, 2.435, 9.511], [4.269, 7.534, 9.363], [10.63, 7.89, 4.467], [5.304, 0.726, 6.321], [6.829, 10.058, 2.99]], "N": [[10.961, 9.187, 7.01], [1.56, 3.861, 5.616], [7.61, 4.721, 7.564], [2.725, 8.357, 7.789], [5.2, 7.323, 6.192]], "O": [[3.61, 3.405, 10.662], [1.39, 1.479, 3.202], [0.522, 9.935, 9.828], [10.589, 10.156, 4.249], [2.012, 8.59, 4.202], [3.202, 1.885, 5.126], [0.262, 7.168, 0.666], [1.316, 9.747, 1.909], [3.734, 1.468, 7.821], [2.557, 5.906, 10.228], [7.094, 10.029, 6.358], [3.932, 4.839, 8.0], [10.566, 2.675, 4.619], [0.856, 5.848, 3.421], [6.179, 6.478, 8.44], [6.234, 8.897, 0.796], [2.519, 0.732, 9.996], [9.924, 3.065, 7.367], [0.269, 4.607, 10.789], [8.657, 10.448, 8.757], [8.003, 11.005, 0.939], [0.988, 0.833, 6.154], [7.961, 7.116, 5.641], [1.388, 6.784, 6.059], [9.474, 8.339, 2.448], [5.045, 3.331, 6.253], [8.713, 6.156, 0.188], [8.966, 8.769, 10.697], [6.087, 5.119, 4.776], [3.094, 8.498, 0.094], [9.535, 4.084, 2.01], [10.88, 1.796, 0.659], [6.01, 0.628, 10.288], [6.54, 4.244, 2.22], [9.291, 0.596, 6.04], [8.829, 3.69, 10.223], [1.775, 3.446, 8.519], [0.223, 7.068, 8.898], [9.944, 5.393, 5.806], [6.218, 3.776, 10.387], [5.469, 0.627, 3.922], [8.672, 7.43, 8.087], [7.303, 1.622, 7.542], [4.595, 6.459, 2.013], [5.233, 2.33, 1.384], [3.619, 10.138, 5.936], [7.969, 3.025, 5.217], [6.098, 9.121, 8.84], [6.972, 7.118, 2.828], [8.475, 1.013, 3.223], [5.907, 6.173, 10.972], [3.403, 6.236, 4.497], [4.78, 8.786, 3.668], [3.379, 4.064, 2.327], [3.623, 0.12, 1.206]]}}, "run_times": ["melt and quench on the learned potential PET-MAD-S 1.6 (with VASP's single points, to correct its pressure), 6 runs (95 to 100 atoms): 5,133 to 10,401 s each on 4 vCPUs (AMD EPYC).", "r²SCAN+rVV10 relaxation in VASP, 6 runs (95 to 100 atoms): 420 to 2,813 s each on 16 vCPUs (AMD EPYC, Intel Xeon).", "r²SCAN response to a field in VASP, 4 runs (95 to 100 atoms): 1,143 to 2,051 s each on 16 vCPUs (AMD EPYC, Intel Xeon).", "r²SCAN+rVV10 force constants in VASP, 4 runs (95 to 100 atoms): 500 to 1,472 s each on 16 vCPUs (AMD EPYC, Intel Xeon).", "r²SCAN+rVV10 elastic constants in VASP, 6 runs (95 to 100 atoms): 994 to 2,396 s each on 16 vCPUs (AMD EPYC, Intel Xeon).", "HSE06 levels in VASP, 4 runs (95 to 100 atoms): 212 to 767 s each on 16 vCPUs (AMD EPYC).", "r²SCAN optical spectrum in VASP, 4 runs (95 to 100 atoms): 521 to 860 s each on 16 vCPUs (Intel Xeon)."]}